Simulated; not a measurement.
{"series": "A radical breaks one of a surface atom's bonds (the etchant: Cl; the surface: Si(100)-(2×1), with one Cl on each dimer atom; the site: 1; the atom's end groups: Cl; the atom's bonds to the solid: 3; the atom that the radical attacks: the reacting one; the reacting element: Ge; the kind of bond: one to the solid)", "what_changes": "the bond", "about": "These values are gathered from the members' own records, and the series may have further members that aren't given here. A pair of members is compared in the methods that have both. The methods disagree on it if two put it in opposite orders, each by more than any stated margin, and it's otherwise too close to tell if one is within that margin. Signs are counted likewise. A percentage is null where the mean size is within the margin. Agreement between methods doesn't show that they're right.", "quantities": [{"quantity": "the adsorption energy, in eV", "methods_and_checks": [{"for": ["to *Si (a back bond)"], "about": "Plane-wave PAW DFT on slabs in the DFT code, with no zero-point terms. A learned potential proposed the structures, r²SCAN+rVV10 converged them, and any other method is a single point on those. For five abstractions of H from silanes and germane by H or Br atoms in the gas, whose measured activation energies are 0.03 to 0.22 eV, r²SCAN+rVV10 and HSE06-D3(BJ) gave no barrier, and CCSD(T) on r²SCAN+rVV10's paths was 67% too low, so all missed our mark. The highest step of one atom's removal didn't predict the measured activation energies of eight whole etches of Si and SiO₂, and missed our mark. Three of those, all by halogens or their atoms, had a stage for which no path to a stable product was found, and the other five were off by 0.8 eV on average (about 80%). RPBE has no dispersion term, so can put a state that dispersion binds, as it does a large adsorbed molecule, far too high. The methods' agreement is therefore also counted without it. A value “on a cluster” is a hybrid's on the slab, corrected to the named method on a cluster that is cut from it, and so isn't independent of that hybrid's."}, {"for": ["to *SiCl (a dimer bond)"], "about": "Plane-wave PAW DFT on slabs in the DFT code, with no zero-point terms. A learned potential proposed the structures, r²SCAN+rVV10 converged them, and any other method is a single point on those. For five abstractions of H from silanes and germane by H or Br atoms in the gas, whose measured activation energies are 0.03 to 0.22 eV, r²SCAN+rVV10 and HSE06-D3(BJ) gave no barrier, and CCSD(T) on r²SCAN+rVV10's paths was 67% too low, so all missed our mark. The highest step of one atom's removal didn't predict the measured activation energies of eight whole etches of Si and SiO₂, and missed our mark. Three of those, all by halogens or their atoms, had a stage for which no path to a stable product was found, and the other five were off by 0.8 eV on average (about 80%). RPBE has no dispersion term, so can put a state that dispersion binds, as it does a large adsorbed molecule, far too high. The methods' agreement is therefore also counted without it."}], "members": [{"member": "to *Si (a back bond)", "note": "Its own record lists a doubt.", "r²SCAN+rVV10": -0.37, "CCSD(T) on a cluster": -0.02, "HSE06-D3(BJ)": -0.24, "rev-vdW-DF2": -0.51, "RPBE": 0.16, "ωB97M-V on a cluster": -0.15}, {"member": "to *SiCl (a dimer bond)", "note": "Its own record lists a doubt. A search for the etchant's first reaction there has a record of its own. One of its states has partly filled levels, and so no true spin state.", "r²SCAN+rVV10": -0.36, "HSE06-D3(BJ)": -0.29, "rev-vdW-DF2": -0.47, "RPBE": -0.16}], "agreement": {"margin": 0.03, "all methods but CCSD(T) on a cluster and RPBE and ωB97M-V on a cluster": {"on_each_member's_sign": {"agree": 2, "disagree": 0}, "on_each_pair's_order": {"agree": 0, "disagree": 1}}, "all methods": {"on_each_member's_sign": {"agree": 1, "disagree": 1}, "on_each_pair's_order": {"agree": 0, "disagree": 1}}, "HSE06-D3(BJ) against r²SCAN+rVV10": {"on_each_member's_sign": {"agree": 2, "disagree": 0}, "on_each_pair's_order": {"agree": 0, "disagree": 0, "too_close_to_tell": 1}, "mean_difference": 0.1, "mean_absolute_difference_as_percent_of_the_mean_size": 27.4, "mean_absolute_difference_in_changes_between_members_as_percent_of_their_mean_size": null}, "rev-vdW-DF2 against r²SCAN+rVV10": {"on_each_member's_sign": {"agree": 2, "disagree": 0}, "on_each_pair's_order": {"agree": 0, "disagree": 0, "too_close_to_tell": 1}, "mean_difference": -0.125, "mean_absolute_difference_as_percent_of_the_mean_size": 34.2, "mean_absolute_difference_in_changes_between_members_as_percent_of_their_mean_size": null}, "RPBE against r²SCAN+rVV10": {"on_each_member's_sign": {"agree": 1, "disagree": 1}, "on_each_pair's_order": {"agree": 0, "disagree": 0, "too_close_to_tell": 1}, "mean_difference": 0.365, "mean_absolute_difference_as_percent_of_the_mean_size": 100.0, "mean_absolute_difference_in_changes_between_members_as_percent_of_their_mean_size": null}}}]}